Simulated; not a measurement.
{"material": "amorphous Al₄₅Y₃₀Si₂₅ oxide", "nominal_atomic_percent": {"Al": 17.14, "O": 61.9, "Si": 9.52, "Y": 11.43}, "how_its_cells_were_made": "The learned potential PET-MAD-S 1.6 cooled 6 melts of about 99 atoms (starting temperature 3700 to 4100 K) at 81 to 91 K/ps, with its pressure corrected to DFT's, to 45% of their starting temperature, and then to 300 K in a few ps. VASP, in r²SCAN+rVV10 without spin, then relaxed each glass's atoms and volume at 0 K. Springs kept the hot anions from pairing. So fast a quench leaves more disorder than a real glass has, and the composition may really crystallise or unmix.", "cell": "Number 1 of 6. One cell's values scatter about the glass's.", "atoms_in_the_cell": {"Al": 17, "O": 62, "Si": 10, "Y": 11}, "structure": {"method": "A learned potential's quench, last relaxed in r²SCAN+rVV10 by our DFT code.", "cubic_cell_side_angstrom": 10.901, "positions_angstrom": {"Al": [[7.06, 2.42, 7.6], [1.26, 1.4, 0.68], [8.23, 8.23, 7.89], [3.18, 4.13, 6.15], [8.38, 0.13, 9.26], [0.33, 7.69, 8.21], [3.28, 6.81, 7.59], [5.14, 9.37, 7.5], [5.81, 7.26, 9.39], [4.93, 4.34, 8.81], [9.96, 8.65, 10.26], [1.98, 9.79, 8.52], [9.91, 3.65, 7.0], [4.3, 10.13, 10.08], [7.09, 8.28, 3.37], [7.89, 5.24, 8.7], [6.97, 10.31, 5.76]], "O": [[1.36, 0.48, 7.66], [7.06, 1.01, 8.57], [7.27, 6.85, 8.47], [3.79, 3.58, 7.74], [0.71, 1.08, 10.02], [1.4, 3.15, 0.62], [9.45, 4.98, 8.0], [6.28, 5.12, 2.74], [9.8, 8.07, 7.12], [2.75, 9.29, 10.11], [8.24, 5.06, 10.4], [10.74, 8.68, 0.92], [4.43, 4.04, 4.85], [4.09, 2.35, 1.56], [0.39, 9.21, 9.21], [3.7, 10.35, 8.18], [0.15, 1.19, 4.94], [9.27, 2.99, 0.63], [7.01, 9.09, 7.01], [4.44, 1.04, 10.1], [4.61, 6.1, 8.69], [8.53, 2.64, 6.7], [7.66, 6.89, 4.22], [5.44, 8.94, 9.18], [5.53, 7.83, 2.67], [10.33, 6.98, 9.67], [4.44, 0.24, 3.11], [10.78, 0.93, 1.64], [1.88, 6.84, 8.72], [2.49, 0.35, 1.3], [1.42, 8.7, 7.01], [8.76, 0.4, 0.04], [5.29, 10.7, 6.27], [6.64, 4.04, 8.32], [10.77, 6.24, 4.02], [6.38, 9.62, 4.26], [4.22, 8.08, 6.74], [5.98, 7.08, 0.19], [2.28, 1.88, 3.37], [0.09, 2.9, 8.2], [2.21, 2.69, 5.87], [8.72, 4.57, 3.32], [6.46, 1.91, 0.79], [8.55, 0.04, 5.42], [5.13, 9.63, 0.77], [10.27, 3.92, 5.29], [6.6, 2.28, 3.96], [5.75, 2.39, 6.4], [3.05, 7.72, 4.04], [6.92, 4.54, 5.24], [2.65, 0.22, 5.34], [8.52, 9.22, 9.37], [3.57, 7.31, 1.18], [0.14, 9.19, 4.38], [2.63, 5.78, 6.26], [9.76, 0.52, 8.19], [0.76, 5.58, 0.79], [8.02, 9.27, 2.31], [8.54, 1.15, 2.53], [5.09, 3.7, 10.45], [2.62, 4.78, 2.51], [0.2, 3.86, 2.82]], "Si": [[5.03, 8.02, 1.12], [3.35, 1.17, 2.38], [10.3, 4.75, 3.89], [5.87, 3.26, 5.02], [1.33, 4.34, 1.72], [9.33, 1.46, 1.12], [0.25, 1.31, 8.54], [7.37, 5.36, 3.91], [1.74, 1.49, 4.85], [4.96, 2.19, 0.19]], "Y": [[10.41, 4.64, 10.14], [7.27, 3.98, 1.04], [10.1, 9.84, 2.58], [3.74, 1.3, 7.1], [1.24, 7.44, 5.07], [10.61, 10.21, 6.24], [6.54, 0.16, 2.26], [1.68, 7.58, 0.06], [4.09, 9.53, 4.63], [4.11, 6.01, 3.17], [8.9, 2.03, 4.57]]}}, "density": {"method": "The volume that VASP's r²SCAN+rVV10 gave after the learned potential's quench.", "known_error": "It was 4% from the measured density (root mean square) in 45 oxide glasses and dense films.", "g_per_cm3": 3.47}, "thermal_conductivity": {"method": "Calculated by the harmonic theory of Allen and Feldman, in r²SCAN+rVV10 without spin, by our plane-wave PAW DFT code. That relaxed the cell's atoms again at its volume, to 0.003 eV/Å, and found its force constants by perturbation theory, at 500 eV and Γ. They were interpolated to 4×4×4 wavevectors, with the long-ranged forces of the Born charges. A mode's diffusivity sums its couplings to the others by the heat flux, and we gave that sum's delta function a Gaussian's standard deviation of 1.4 meV, which is four spacings of the lower half of the modes. The modes have Bose–Einstein statistics, and the structure is frozen at every temperature. Anharmonicity, the long free paths of sound waves, any electrons' heat and a film's interfaces are left out.", "known_error": "It usually reads low, and it failed its check on films. For about 55 bulk oxide glasses at room temperature, it gave a median 0.8 of the measured value, and 0.65 to 1.1 for eight in ten. About a quarter of those were measured as diffusivities, which we multiplied by our own heat capacities. For 19 oxide and nitride films the median was 0.8 too, but that range was 0.5 to 1.6, and it predicted the changes between one laboratory's films no better than assuming none. In–Zn and In–Ga–Zn oxides read 0.45 to 0.75, and no oxide of Hf or Zr could be checked. Other temperatures are nearly unchecked, and the cold values can be much lower still, as Si₃N₄'s was at 100 K.", "at_300_k_w_per_m_k": 0.862, "along_x_y_and_z_at_300_k_w_per_m_k": [0.887, 0.862, 0.837], "by_temperature_w_per_m_k": {"100 K": 0.416, "150 K": 0.585, "200 K": 0.707, "250 K": 0.796, "300 K": 0.862, "400 K": 0.947, "500 K": 0.997, "600 K": 1.03}}, "dielectric_response": {"method": "Perturbation theory in r²SCAN+rVV10 by our DFT code, on a shifted 2×2×2 mesh, with the ions' part from the harmonic modes at Γ. One soft mode can dominate that part in a cell.", "known_error": "These weren't themselves checked against measurements. In 356 oxide cells both constants were a median 2% above those of a method in VASP, whose static constant erred by about 25% against measured oxides. That one was 1.6 to 1.8 times too high for five of nine films with much La or Zr, and only 0.4 to 0.6 of the four highest measured constants, those of Nb₂O₅, SrTa₂O₆, LaLuO₃ and a bismuth borate.", "electronic_dielectric_constant": 2.88, "static_dielectric_constant": 9.06, "mean_born_charges_e": {"Al": 2.68, "O": -1.88, "Si": 3.13, "Y": 3.61}}, "run_times": ["r²SCAN+rVV10 relaxation, perturbation theory with a field and Allen–Feldman sums in our DFT code (100 atoms): 391 s on 16 vCPUs (AMD EPYC)."]}